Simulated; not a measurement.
{"formula": "PrB3O6", "space_group": "C2/c", "property": "band gap under pressure", "method": {"name": "r²SCAN, from cells of slightly less and more volume with the shape and atoms relaxed, at 0 K", "program": "our DFT code", "known_error": "In our tests of r²SCAN on nine mostly stiff crystals without moments, the gap's dE/d ln V was on average 1.0 eV from the measured one and its dE/dP 7 meV per GPa, though a soft crystal's error per GPa can be many times that; none of those tests used our PAW files with 4f in the core."}, "notes": ["With 4f held in the core, the band edges are those of the other electrons, and the real crystal may have a 4f level between them.", "The remaining notes are on the crystal's structure and ground state.", "Pr is calculated as trivalent, with its 4f electrons held in the core, so their moment and levels are left out. Its PAW file is pslibrary's, regenerated with an added f projector that was set by agreement with VASP.", "Pr's filled 4f level can really lie above the anions' bands, and narrow the gap greatly.", "The gap in r²SCAN is usually too narrow, unless a real 4f level lies inside it."], "structure": {"cell": {"a": 9.852, "b": 8.141, "c": 6.421, "beta": 126.71}, "sites": [["Pr", "4e", 0, 0.1981, 0.25], ["B", "4e", 0, 0.7787, 0.25], ["B", "8f", 0.2257, 0.4319, 0.0826], ["O", "8f", 0.1025, 0.3122, 0.9915], ["O", "8f", 0.1058, 0.1128, 0.7135], ["O", "8f", 0.2009, 0.414, 0.4998]], "relaxed_in": "r²SCAN", "starting_structure": "a measured one from the Crystallography Open Database"}, "values": {"gap_slope_with_pressure_meV_per_GPa": 45.1, "gap_slope_with_log_volume_eV": -5.64, "least_direct_gap_slope_with_log_volume_eV": -5.9, "hydrostatic_bulk_modulus_GPa": 125}, "ground_state": {"method": "r²SCAN", "program": "our DFT code", "energy_above_hull_meV_per_atom": 0, "band_gap_eV": 6.18, "magnetic_order_without_4f_moments": "none"}, "notes_on_the_results": {"notes": ["With 2% less and more volume (steps of 0.02 in ln V), and the shape and atoms relaxed, the pressure changes by +2.64 and −2.36 GPa, which is a bulk modulus of 125 GPa. Each 1% of volume changes a by 0.48%, b by 0.27% and c by 0.53%, and the angles too.", "The r²SCAN gap changes by +110 meV when squeezed and by −116 meV when stretched, so dE/d ln V is −5.64 eV and dE/dP is 45.1 meV per GPa.", "The least direct gap changes by +115 meV when squeezed and by −121 meV when stretched, so its dE/d ln V is −5.90 eV and its dE/dP is 47.2 meV per GPa."]}, "run_times": {"this_property": ["Our DFT code, r²SCAN relaxation in a fixed cell, 9 runs (20 atoms, 6×6×6 k-mesh): from 12 s (2 steps) to 26 s (6 steps) on 16 vCPUs (AMD EPYC), summing to 2.9 min.", "Our DFT code, r²SCAN single point with band energies, 3 runs (20 atoms, 48 k-points, bands at 64 k-points): 7 to 10 s each on 16 vCPUs (AMD EPYC), summing to 25 s.", "Together these used 54 vCPU-minutes."]}}